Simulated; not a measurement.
{"formula": "SrZnF4", "space_group": "Cmc2_1", "property": "second-order optical susceptibility", "method": {"name": "r²SCAN perturbation theory to third order, for the electrons at low frequency with the ions held", "program": "The DFT code, with our own scripts for the figures over directions", "known_error": "In our tests on 17 crystals with gaps over 1.5 eV in r²SCAN, a main entry was typically 15% from the one measured with infrared light and at worst 3 times it, in NaNO₂, and small entries were far rougher."}, "notes": ["The response has local fields but no excitons, and keeps r²SCAN's own gap, which is about 5.1 eV on its k-mesh, though a mesh can miss the band edges.", "d is half of χ⁽²⁾, in Voigt's notation with x, y and z along a, b and c. Symmetry, and Kleinman's at low frequency, gives the entries that aren't listed, and all change sign in the inverted crystal.", "A powder's d is Kurtz and Perry's root mean square over orientations, which ignores phase matching. The largest d is a size, without its sign.", "Miller's ratio is the powder's d over the cube of the mean linear susceptibility.", "The remaining notes are on the crystal's structure and ground state.", "The gap of a halide in r²SCAN is typically 25 to 35% too narrow, by our tests."], "structure": {"cell": {"a": 4.013, "b": 14.542, "c": 5.621}, "sites": [["Sr", "4a", 0, 0.1598, 0], ["Zn", "4a", 0, 0.415, 0.0525], ["F", "4a", 0, 0.0856, 0.5807], ["F", "4a", 0, 0.2966, 0.2541], ["F", "4a", 0, 0.3338, 0.7694], ["F", "4a", 0, 0.4624, 0.4048]], "relaxed_in": "r²SCAN", "starting_structure": "a calculated one from the Alexandria database"}, "values": {"powder_d_pm_per_V": 0.07, "largest_d_with_pump_and_harmonic_polarised_alike_pm_per_V": 0.1, "light_polarised_for_that_d": "at θ = 60° from z and φ = 90° from x", "d_pm_per_V": {"d32": -0.1, "d33": 0.09, "d31": 0.01}, "refractive_indices_for_light_polarised": {"along a": 1.525, "along b": 1.498, "along c": 1.512}, "miller_ratio_pm_per_V": 0.032}, "measured": ["Measured on SrZnF4 (I41/a): refractive index 1.455 (at 589 nm, in the basal plane).", "Measured on SrZnF4 (I41/a): refractive index 1.446 (at 589 nm, along c)."], "ground_state": {"method": "r²SCAN", "program": "dft", "energy_above_hull_meV_per_atom": 15, "magnetic_order": "none"}, "run_times": {"this_property": ["r²SCAN DFPT Raman tensors and χ⁽²⁾ with their ground state (12 atoms, 48 k-points, 144-point k-mesh for the density and further k-points of its own for the field's response): 20 s on 16 vCPUs (AMD EPYC)."]}}